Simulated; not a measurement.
{"formula": "KBe2ScF8", "space_group": "C2/m", "property": "effective masses", "method": {"name": "r²SCAN without spin–orbit coupling or phonons, as the bare bands' conductivity masses, averaged over each edge's carriers at 300 K", "program": "The DFT code and BoltzTraP2 26.3.1"}, "notes": ["A carrier's mass is the harmonic mean over directions.", "The distance to the next band is the least at one k-point, among the states within 0.1 eV of the edge.", "Values are capped at 50 mₑ. A heavier mass is only rough, and the interpolation's noise can make it far too light.", "Coordinates of k are in the reciprocal axes of the conventional cell.", "The remaining notes are on the crystal's structure and ground state.", "The gap of a halide in r²SCAN is typically 25 to 35% too narrow, by our tests."], "caution": "Some of these results are doubtful; see the notes after them.", "structure": {"cell": {"a": 8.262, "b": 5.328, "c": 7.844, "beta": 93.56}, "sites": [["K", "2a", 0, 0, 0], ["Be", "4i", 0.3693, 0, 0.7169], ["Sc", "2c", 0, 0, 0.5], ["F", "4i", 0.2377, 0, 0.5629], ["F", "4i", 0.3058, 0, 0.8884], ["F", "8j", 0.0239, 0.2604, 0.3154]], "relaxed_in": "r²SCAN", "starting_structure": "a calculated one from the Alexandria database"}, "values": {"electron_mass_mₑ": 24, "electron_masses_by_direction_mₑ": {"along b": 8.4, "at 2° from a": "over 50", "at 2° from the normal to the ab plane": "over 50"}, "electron_density_of_states_mass_mₑ": 23, "effective_density_of_conduction_states_at_300_K_per_cm3": 2.7e+21, "conduction_bottom_at": "zone-boundary point k = (1, 0, 0)", "distance_to_the_next_conduction_band_eV": 0.02, "hole_mass_mₑ": 23, "hole_masses_by_direction_mₑ": {"along b": 9.5, "at 18° from [10−1]": "over 50", "at 21° from [101]": "over 50"}, "hole_density_of_states_mass_mₑ": 25, "effective_density_of_valence_states_at_300_K_per_cm3": 3.1e+21, "valence_top_at": "Γ", "distance_to_the_next_valence_band_eV": 0.0}, "ground_state": {"method": "r²SCAN", "program": "dft", "energy_above_hull_meV_per_atom": 27, "magnetic_order": "none"}, "notes_on_the_results": {"notes": ["The conduction band comes within 0.02 eV of its bottom at Γ too.", "Electrons, whose edge lies at the zone-boundary point k = (1, 0, 0): 8.36 mₑ along b, 230 at 2° from a and 630 at 2° from the normal to the ab plane, with a harmonic mean of 23.9. Their band comes within 0.02 eV of that edge at Γ, where the gap counts as direct. Their density-of-states mass, with all bands and valleys, is 22.6 mₑ. At the edge's own wavevector, the next band lies 0.09 eV higher. Among the states within 0.1 eV of the edge, that vertical distance falls to about 0.02 eV.", "Holes, whose edge lies at Γ: 9.52 mₑ along b, 56 at 18° from [10−1] and 100 at 21° from [101], with a harmonic mean of 22.6. Their density-of-states mass, with all bands and valleys, is 24.6 mₑ. At the edge's own wavevector, the next band lies 0.10 eV lower. Among the states within 0.1 eV of the edge, that vertical distance falls to zero."], "on_the_method": {"known_error": "We have no test on bands as narrow as its electrons' and holes', whose masses depend strongly on the functional, and whose real carriers often hop as small polarons."}}, "run_times": {"this_property": ["r²SCAN single point with band energies, 4 runs (12 atoms, 48 k-points): from 5 s (bands at 101 k-points) to 15 s (bands at 267 k-points) on 16 vCPUs, summing to 38 s.", "BoltzTraP2, band interpolation and Boltzmann transport (12 atoms, 7 bands, 336 irreducible k-points): 5 s on 4 vCPUs (AMD EPYC).", "Together these used 10 vCPU-minutes."]}}